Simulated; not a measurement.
{"formula": "PrLuSe3", "space_group": "Cmcm", "property": "the band gap in LAK, TASK, mTASK or HLE17, semilocal stand-ins for a hybrid", "method": {"name": "a meta-GGA made for gaps, starting from the crystal as relaxed in r²SCAN+rVV10", "program": "VASP 6.6.1", "settings": {"functional": "mTASK"}, "run_in": "mTASK", "in_general": "Each meta-GGA is self-consistent on the ground state's structure and magnetic order, without spin–orbit coupling. In our tests against measured gaps, mean errors for s–p semiconductors and wide-gap insulators were: TASK +0.1 and −0.5 eV, mTASK +0.4 and +0.5, LAK −0.2 and −2.4, HLE17 −0.3 and −1.7, and r²SCAN −0.6 and −2.5. All were low for oxides with empty d shells, and TASK averaged −0.7 in oxides and fluorides. VASP gives the levels, and our own scripts find the band edges. Any check in GPAW calls Libxc through a wrapper of our own for LAK and HLE17, and makes some of its PAW files afresh.", "caveats": ["Our PAW files hold the 4f electrons of Pr in the core, as those of a trivalent ion, so its 4f moments and levels are left out unless a method treats that shell by name."]}, "values": {"band_gap_in_mTASK_in_eV": 1.49, "excess_of_the_least_direct_gap_over_the_band_gap_in_mTASK_in_eV": 0.5}, "structure": {"cell": {"a": 4.02, "b": 13.026, "c": 9.926}, "sites": [["Pr", "4c", 0, 0.2522, 0.25], ["Lu", "4a", 0, 0, 0], ["Se", "4c", 0, 0.9163, 0.25], ["Se", "8f", 0, 0.3573, 0.5613]], "relaxed_in": "r²SCAN+rVV10", "starting_structure": "a measured one from the Crystallography Open Database"}, "notes_on_the_results": {"notes": ["Band gap in mTASK, by VASP, on the structure that r²SCAN+rVV10 gave: 1.49 eV, indirect, from Γ to the zone-boundary point k = (0, 1, 0). The least direct gap is 2.00 eV, at a point near k = (0, 0.76, 0). Here k is in the reciprocal axes of the conventional cell.", "Band gap in r²SCAN+rVV10 itself, by our DFT code in the ground state: 0.69 eV, indirect, from Γ to the zone-boundary point k = (0, 1, 0)."]}, "run_times": {"this_calculation": ["VASP, mTASK ground state and band-edge search (10 atoms, 80 k-points): 3.5 min on 16 vCPUs (AMD EPYC)."]}}